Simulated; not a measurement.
{"formula": "Ti2Nb2GaC3", "space_group": "P6_3/mmc", "property": "plasma frequency and Fermi velocity", "method": {"name": "r²SCAN", "program": "The DFT code and BoltzTraP2 26.3.1", "known_error": "In our tests on 28 metals, its plasma frequencies missed the measured ones by 13% in the median and were mostly too high, most of all in the magnets Fe and FeSn, at 1.7 and 2.6 times the measured."}, "notes": ["BoltzTraP2 interpolated the bands from 644 irreducible k-points. The sums over the Fermi surface are at 300 K, without spin–orbit coupling. The plasma frequency is Drude's, unscreened. All electrons are taken to have one mean free path λ, which isn't calculated. Correlations that make electrons heavier are left out."], "values": {"plasma_frequency_eV": 3.02, "rms_fermi_velocity_1e5_m_per_s": 2.63, "resistivity_times_mean_free_path_1e-16_ohm_m2": 15.7, "lowest_plasma_frequency_eV": 2.94, "highest_plasma_frequency_eV": 3.19, "resistivity_times_mean_free_path_along_best_axis_1e-16_ohm_m2": 15.5, "resistivity_times_mean_free_path_along_worst_axis_1e-16_ohm_m2": 16.0}, "structure": {"cell": {"a": 3.123, "c": 23.55}, "sites": [["Ti", "4e", 0, 0, 0.1592], ["Nb", "4f", "1/3", "2/3", 0.0559], ["Ga", "2c", "1/3", "2/3", 0.25], ["C", "2a", 0, 0, 0], ["C", "4f", "1/3", "2/3", 0.6128]], "relaxed_in": "r²SCAN", "starting_structure": "a calculated one, made by putting other elements into a structure from the Materials Project or the Crystallography Open Database and relaxing it with the learned potential PET-OMat"}, "ground_state": {"method": "r²SCAN", "program": "dft", "energy_above_hull_meV_per_atom": 35, "magnetic_order": "none"}, "notes_on_the_results": {"notes": ["The plasma frequency is 2.94 eV in the ab plane and 3.19 along c, with a root mean square of 3.02. On their own k-mesh, these sums have 0.63 states per eV and atom at the Fermi level.", "The resistivity times λ is 15.5 × 10⁻¹⁶ Ω m² in the ab plane and 16.0 along c, with a harmonic mean of 15.7."]}, "run_times": {"this_property": ["r²SCAN single point with band energies, 7 runs (16 atoms, 338 k-points): from 8 s (bands at 54 k-points) to 31 s (bands at 644 k-points) on 16 vCPUs (AMD EPYC), summing to 2.2 min.", "BoltzTraP2, band interpolation and Boltzmann transport, 4 runs (16 atoms, 8 bands): from 5 s (54 irreducible k-points) to 10 s (644 irreducible k-points) on 4 vCPUs (AMD EPYC), summing to 26 s.", "Together these used 37 vCPU-minutes."]}}